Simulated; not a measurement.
{"material": "amorphous SiO₂/largely crystalline HfO₂ with an oxide layer of 75% Nb and 25% Dy", "family": "dipole layers between amorphous silica and largely crystalline hafnia", "design": {"dopant": "Dy", "codopant": "Nb", "share": 75}, "added_cations_1e14_per_cm2": {"Dy": 1.81, "Nb": 5.44}, "method": "Learned potentials made this structure. NEP89 quenched the two films, and PET-MAD relaxed them, and then, with every mass set to 25 u, melted the middle of the stack at 5000 K, held it at 3200 K for 4.5 ps, cooled it to 1400 K in 9 ps and then to 100 K, and relaxed it. r²SCAN in our DFT code at 500 eV (PAW, Γ point, dipole correction) then relaxed it for up to 12 steps, towards 0.12 eV/Å. Atoms tagged 0 stayed where the potentials put them, and those tagged 2 moved as one body. The undoped stacks' and crystalline oxides' values were calculated beforehand in our DFT code, with the same PAW files. A threshold shift is the vacuum step of a blank, which is the same stack with a layer of HfO₂, less this stack's. The learned potential is poor for open 4f shells, so it melted Y in place of Dy, and only the DFT relaxation tells the two apart. There Dy is trivalent, with its 4f electrons held in the core, so their levels are left out of the gap.", "check_against_measurements": "This method missed its check: for six elements, differences between mean shifts were 0.32 V off, where 0.25 was allowed and predicting no change gives 0.44. That supports a large change's direction, and not its size. The other quantities are unchecked. Measured with Dy alone, in other stacks: about −0.25 V from a 1 nm cap, of which an unknown share reached the interface (Van Elshocht et al., Journal of Vacuum Science and Technology B 27, 209, 2009). No measured shift was compared for Nb.", "limits": "There is no silicon channel, gate metal or fixed charge, and the layer was put at the interface by hand. The potentials have no explicit long-range electrostatics. PET-MAD's energies favour large dipoles more than r²SCAN's do, so it probably exaggerates differences between layers. The slab's free faces can set its gap. The melt's height is fixed by an assumed volume for each oxide, which the added thickness mostly repeats.", "note": "This is one small glass. Its step scatters from glass to glass by 0.6 to 1.2 V, depending on the layer, so only the mean of many is a prediction. A state's shares are as our DFT code divides it among the atoms, and another division would give other shares.", "caution": "Some of these results are doubtful; see the notes after them.", "zero_of_the_shifts": "The blank only adds HfO₂ to HfO₂, which should shift nothing, yet its vacuum step lies 0.26 ± 0.05 V from that of the stack with no layer, for an unknown cause. So the zero of these shifts is unsure by about that much, and those from the blank were mostly more negative than the measured ones. This layer's mean shift is negative from the blank and positive from the stack with no layer, so the calculation doesn't show which way it moves a threshold.", "threshold_shift_of_all_cells_V": {"mean": -0.151, "standard_error": 0.07, "cells": 128, "mean_from_the_stack_with_no_layer": 0.113}, "r2SCAN": {"vacuum_step_hafnia_less_silica_eV": -2.093, "slab_gap_eV": 3.112, "highest_filled_state_shares": {"O": 0.96, "Si": 0.02, "Hf": 0.0, "Nb": 0.01, "Dy": 0.01}, "lowest_empty_state_shares": {"O": 0.32, "Si": 0.02, "Hf": 0.02, "Nb": 0.65, "Dy": 0.0}, "threshold_shift_V": 0.316, "largest_force_left_eV_per_angstrom": 0.109, "dopants": {"Dy": {"effective_coordination_number": 4.43, "oxygen_bond_angstrom": 2.24, "share_of_its_oxygens_on_Si": 0.56, "share_of_its_oxygens_on_Hf": 0.22}, "Nb": {"effective_coordination_number": 4.77, "oxygen_bond_angstrom": 1.928, "share_of_its_oxygens_on_Si": 0.27, "share_of_its_oxygens_on_Hf": 0.58}}, "Si_O_Si_bridges": 41, "oxygens_on_one_Si": 14, "O_O_bonds": 0}, "structure_from_the_learned_potentials": {"cell_angstrom": [10.5, 10.5, 30.0], "elements": "O O Si O Si Si Si O O O O Si O O O O O O O Si O Si O Si O Si Si O O Si O Si O O O O O Si O O Si O Si Si O O Si O O O O Si Si O O O Si O Si O O O O O O O O Si O Si Si O O O O O Hf O O Hf Hf Hf O O Hf O O O O O Hf O O Hf Hf Hf Hf O O O O O Hf O Hf O O O Hf O O O O O O O Hf Hf Hf Hf Hf O Hf Hf O O O O O O Hf O O Hf O O O Hf O O Hf O O O O Nb Nb Dy O O Nb O Dy O Nb O O O O Nb O O O Nb O O O O O O", "tags": "10101110010010010110101010010010010000111011101000000100111001110110001011212111111121122221121212111121122121122222111111212111111121111221111111111111111111111111111111", "positions_angstrom": [[3.571, 1.348, 10.079], [4.858, 1.587, 7.674], [4.94, 6.838, 9.569], [4.294, 5.002, 6.752], [1.282, 9.581, 15.544], [2.624, 1.006, 11.408], [0.656, 4.441, 16.92], [9.667, 4.363, 6.156], [8.791, 8.791, 8.3], [10.099, 9.884, 15.643], [9.619, 6.216, 7.82], [8.195, 3.984, 6.777], [4.0, 6.076, 10.676], [8.882, 0.385, 5.205], [7.023, 5.058, 6.421], [9.381, 2.487, 10.498], [2.601, 3.229, 5.94], [2.654, 9.894, 11.636], [6.896, 3.274, 10.666], [2.325, 1.642, 6.041], [3.164, 4.9, 12.974], [7.65, 1.052, 6.051], [2.425, 7.398, 12.371], [9.894, 7.629, 8.556], [1.771, 9.42, 14.028], [5.708, 5.776, 7.009], [1.197, 8.036, 6.28], [9.76, 6.514, 12.485], [0.794, 8.129, 7.878], [0.125, 5.529, 6.726], [5.925, 7.978, 10.14], [8.999, 10.402, 8.306], [2.305, 1.253, 7.644], [0.616, 5.058, 18.388], [0.942, 1.291, 5.299], [7.701, 0.554, 7.603], [5.988, 5.991, 8.596], [3.509, 1.893, 8.551], [5.441, 8.493, 12.535], [4.558, 7.813, 15.728], [2.779, 5.907, 11.787], [0.524, 9.231, 5.428], [6.469, 8.928, 11.321], [1.774, 8.855, 12.514], [9.386, 0.649, 12.484], [8.339, 3.732, 8.374], [9.533, 7.873, 11.603], [3.242, 3.494, 8.561], [4.696, 9.592, 7.117], [5.389, 7.23, 6.347], [7.774, 2.646, 5.998], [4.857, 0.524, 6.416], [4.173, 8.086, 7.025], [9.136, 4.902, 10.622], [3.883, 7.493, 8.519], [3.593, 0.827, 5.432], [8.325, 3.607, 10.011], [0.189, 8.89, 12.12], [10.313, 5.191, 11.688], [1.544, 5.079, 7.386], [6.196, 0.616, 5.518], [1.85, 8.416, 16.45], [3.395, 1.831, 12.573], [10.009, 7.44, 10.128], [0.556, 6.672, 5.66], [1.069, 1.349, 11.134], [1.337, 5.365, 11.145], [10.387, 0.167, 5.785], [2.803, 8.039, 6.164], [2.924, 4.26, 7.156], [9.953, 1.104, 11.032], [10.269, 0.291, 7.396], [5.11, 2.84, 21.526], [8.56, 0.996, 22.005], [6.144, 4.587, 22.971], [4.266, 1.804, 16.199], [1.869, 6.333, 23.948], [5.088, 6.35, 21.512], [7.667, 2.685, 20.358], [1.84, 6.176, 20.03], [6.789, 6.307, 18.339], [9.415, 1.055, 20.142], [7.802, 4.29, 14.024], [8.483, 8.143, 21.991], [9.554, 1.084, 23.726], [2.852, 2.848, 18.32], [2.636, 8.058, 20.287], [6.142, 1.086, 22.978], [8.34, 2.834, 24.072], [3.199, 8.085, 23.909], [7.032, 6.339, 22.353], [7.616, 6.399, 20.287], [2.819, 9.833, 18.387], [1.869, 9.83, 23.951], [4.069, 8.07, 22.042], [7.033, 2.835, 22.353], [3.93, 0.978, 18.089], [8.338, 6.328, 24.068], [5.543, 4.4, 18.477], [10.302, 6.742, 20.021], [0.819, 1.148, 21.0], [2.649, 9.858, 22.082], [9.556, 4.585, 23.713], [5.134, 10.275, 14.653], [7.081, 2.994, 18.413], [3.195, 1.082, 23.899], [0.118, 2.826, 23.01], [7.326, 0.297, 16.124], [7.032, 9.836, 22.356], [8.571, 4.624, 21.941], [2.639, 6.3, 22.067], [8.338, 9.83, 24.079], [0.117, 6.332, 23.012], [0.116, 9.83, 23.021], [6.142, 8.086, 22.98], [0.829, 4.58, 24.786], [4.143, 4.59, 22.056], [4.164, 1.087, 22.076], [8.589, 0.069, 14.203], [9.476, 4.776, 20.07], [6.984, 10.121, 18.094], [5.838, 1.359, 18.657], [9.554, 8.085, 23.722], [8.864, 8.152, 19.997], [3.197, 4.586, 23.898], [7.837, 8.186, 18.198], [0.143, 2.889, 17.05], [3.245, 1.128, 20.134], [8.576, 1.119, 18.164], [8.248, 4.648, 18.442], [3.691, 8.169, 17.46], [5.088, 9.811, 21.492], [0.829, 1.085, 24.795], [1.703, 2.857, 20.236], [0.632, 0.671, 18.517], [7.047, 1.273, 13.685], [5.162, 7.271, 18.548], [1.868, 2.831, 23.946], [0.828, 8.079, 24.793], [6.889, 2.921, 16.355], [1.798, 9.995, 20.144], [2.131, 4.336, 16.275], [0.865, 4.602, 20.957], [2.676, 2.852, 22.081], [10.167, 2.887, 19.692], [10.402, 1.084, 16.925], [9.425, 3.71, 14.461], [5.786, 1.909, 11.884], [1.618, 0.632, 16.082], [10.284, 9.52, 20.069], [5.97, 1.5, 15.333], [2.885, 6.239, 18.108], [3.249, 3.349, 14.38], [6.34, 0.003, 11.127], [6.175, 4.932, 15.038], [9.463, 1.898, 14.99], [7.534, 8.836, 14.414], [7.622, 9.949, 20.163], [9.45, 0.103, 9.854], [3.664, 4.537, 17.824], [5.394, 3.11, 14.109], [10.394, 4.005, 12.887], [3.238, 4.596, 20.051], [5.692, 8.507, 14.375], [4.512, 4.673, 16.081], [5.835, 6.309, 13.984], [8.042, 8.488, 11.659], [5.109, 9.775, 17.534], [6.997, 5.889, 16.382], [10.121, 4.926, 15.728]]}, "structure_after_r2SCAN": {"cell_angstrom": [10.5, 10.5, 30.0], "elements": "O O Si O Si Si Si O O O O Si O O O O O O O Si O Si O Si O Si Si O O Si O Si O O O O O Si O O Si O Si Si O O Si O O O O Si Si O O O Si O Si O O O O O O O O Si O Si Si O O O O O Hf O O Hf Hf Hf O O Hf O O O O O Hf O O Hf Hf Hf Hf O O O O O Hf O Hf O O O Hf O O O O O O O Hf Hf Hf Hf Hf O Hf Hf O O O O O O Hf O O Hf O O O Hf O O Hf O O O O Nb Nb Dy O O Nb O Dy O Nb O O O O Nb O O O Nb O O O O O O", "tags": "10101110010010010110101010010010010000111011101000000100111001110110001011212111111121122221121212111121122121122222111111212111111121111221111111111111111111111111111111", "positions_angstrom": [[3.656, 1.396, 10.082], [4.858, 1.587, 7.674], [4.993, 6.897, 9.547], [4.294, 5.002, 6.752], [1.354, 9.86, 15.475], [2.63, 1.168, 11.376], [0.875, 5.013, 16.6], [9.667, 4.363, 6.156], [8.791, 8.791, 8.3], [10.199, 10.209, 15.658], [9.619, 6.216, 7.82], [8.195, 3.984, 6.777], [4.098, 6.151, 10.68], [8.882, 0.385, 5.205], [7.023, 5.058, 6.421], [9.215, 2.476, 10.551], [2.601, 3.229, 5.94], [2.616, 10.07, 11.625], [6.866, 3.528, 10.628], [2.325, 1.642, 6.041], [3.233, 5.101, 12.95], [7.65, 1.052, 6.051], [2.532, 7.565, 12.295], [9.894, 7.629, 8.556], [1.783, 9.488, 13.991], [5.708, 5.776, 7.009], [1.197, 8.036, 6.28], [9.771, 6.579, 12.455], [0.794, 8.129, 7.878], [0.125, 5.529, 6.726], [5.977, 8.069, 10.057], [8.999, 10.402, 8.306], [2.305, 1.253, 7.644], [0.875, 5.501, 18.116], [0.942, 1.291, 5.299], [7.701, 0.554, 7.603], [5.988, 5.991, 8.596], [3.509, 1.893, 8.551], [5.478, 8.916, 12.375], [4.625, 8.228, 15.574], [2.852, 6.065, 11.745], [0.524, 9.231, 5.428], [6.562, 9.106, 11.144], [1.794, 8.968, 12.467], [9.619, 0.683, 12.439], [8.339, 3.732, 8.374], [9.554, 7.936, 11.573], [3.242, 3.494, 8.561], [4.696, 9.592, 7.117], [5.389, 7.23, 6.347], [7.774, 2.646, 5.998], [4.857, 0.524, 6.416], [4.173, 8.086, 7.025], [9.279, 4.911, 10.582], [3.883, 7.493, 8.519], [3.593, 0.827, 5.432], [8.334, 3.7, 10.003], [0.224, 8.928, 12.074], [10.412, 5.295, 11.658], [1.544, 5.079, 7.386], [6.196, 0.616, 5.518], [1.941, 8.808, 16.498], [3.395, 2.014, 12.523], [10.033, 7.454, 10.12], [0.556, 6.672, 5.66], [1.114, 1.561, 10.959], [1.419, 5.526, 11.098], [10.387, 0.167, 5.785], [2.803, 8.039, 6.164], [2.924, 4.26, 7.156], [10.018, 1.18, 10.957], [10.269, 0.291, 7.396], [5.418, 3.368, 21.219], [8.865, 1.522, 21.702], [6.457, 5.114, 22.655], [4.464, 2.185, 15.974], [2.182, 6.86, 23.632], [5.404, 6.875, 21.208], [7.95, 3.167, 20.05], [2.134, 6.699, 19.746], [7.07, 6.811, 18.024], [9.701, 1.61, 19.836], [8.049, 4.634, 13.929], [8.816, 8.666, 21.671], [9.867, 1.611, 23.41], [3.152, 3.338, 18.072], [2.986, 8.59, 19.875], [6.455, 1.613, 22.662], [8.653, 3.361, 23.756], [3.512, 8.612, 23.593], [7.345, 6.866, 22.037], [7.947, 6.911, 19.98], [3.024, 10.432, 18.076], [2.182, 10.357, 23.635], [4.396, 8.599, 21.738], [7.346, 3.362, 22.037], [4.247, 1.478, 17.883], [8.651, 6.856, 23.752], [5.81, 4.878, 18.226], [10.628, 7.295, 19.699], [1.088, 1.663, 20.738], [2.95, 10.342, 21.767], [9.869, 5.112, 23.397], [5.273, 10.686, 14.474], [7.316, 3.524, 18.121], [3.508, 1.609, 23.583], [0.43, 3.353, 22.694], [7.493, 0.699, 15.909], [7.345, 10.363, 22.04], [8.87, 5.136, 21.633], [2.947, 6.865, 21.748], [8.651, 10.357, 23.763], [0.43, 6.859, 22.696], [0.429, 10.357, 22.705], [6.455, 8.613, 22.664], [1.142, 5.106, 24.47], [4.451, 5.112, 21.742], [4.479, 1.62, 21.778], [8.716, 0.322, 14.12], [9.766, 5.336, 19.756], [7.243, 10.587, 17.845], [6.162, 1.838, 18.414], [9.867, 8.612, 23.406], [9.179, 8.683, 19.67], [3.51, 5.113, 23.582], [8.102, 8.666, 17.913], [0.175, 3.494, 16.446], [3.536, 1.64, 19.883], [8.903, 1.539, 17.856], [8.523, 5.146, 18.136], [3.879, 8.654, 17.352], [5.398, 10.34, 21.182], [1.142, 1.612, 24.479], [1.96, 3.372, 19.943], [0.997, 1.498, 18.224], [7.209, 1.52, 13.434], [5.42, 7.691, 18.304], [2.181, 3.358, 23.63], [1.141, 8.606, 24.477], [7.109, 3.316, 16.101], [2.076, 10.535, 19.853], [2.367, 4.773, 16.048], [1.148, 5.134, 20.67], [2.978, 3.378, 21.775], [10.421, 3.44, 19.425], [10.615, 1.574, 16.634], [9.652, 4.069, 14.504], [5.84, 2.009, 11.665], [1.731, 0.979, 15.739], [10.584, 10.09, 19.611], [6.164, 1.902, 15.06], [3.126, 6.702, 17.841], [3.374, 3.53, 14.273], [6.555, 0.168, 10.822], [6.35, 5.321, 14.731], [9.576, 2.154, 14.816], [7.598, 9.111, 14.346], [7.92, 10.44, 19.899], [9.531, 0.132, 9.821], [3.919, 5.016, 17.557], [5.558, 3.416, 13.861], [10.585, 4.149, 12.892], [3.524, 5.105, 19.775], [5.762, 8.886, 14.21], [4.752, 4.994, 15.835], [5.925, 6.689, 13.708], [8.072, 8.568, 11.588], [5.357, 10.207, 17.411], [7.13, 6.318, 16.083], [10.379, 5.612, 15.439]]}, "notes_on_the_results": {"known_limit": "Where our DFT code holds a lanthanide's 4f shell in the core, it uses pslibrary's PAW files with an added f projector. That projector was set by agreement with VASP, so a repeat in VASP isn't wholly independent. "}, "run_times": ["melt and quench of 2 cells with the learned potential PET-MAD, 64 runs (170 atoms): 2,602 to 6,623 s each on 4 vCPUs (AMD EPYC, Intel Xeon).", "r²SCAN relaxation in our DFT code, 128 runs (170 atoms): 112 to 731 s each on 16 vCPUs (AMD EPYC, Intel Xeon).", "HSE06 single point in our DFT code, 4 runs (170 atoms): 587 to 910 s each on 16 vCPUs (AMD EPYC, Intel Xeon)."]}